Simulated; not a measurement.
{"formula": "CuI", "space_group": "F-43m", "property": "relaxed structure and ground state", "method": {"name": "revPBE+D3", "program": "dft", "in_general": "The crystal is relaxed with density functional theory in a plane-wave PAW code, using revPBE+D3, with spin. That is revPBE, a GGA functional, with the D3(BJ) correction for dispersion forces. DFT starts from a learned potential's guess (PET-MAD or PET-OMat) where that lies near the starting structure, and from the starting structure too where the guess goes far. A few collinear magnetic orders are tried wherever a moment survives, and the relaxation keeps the starting symmetry unless such an order lowers it. All this is at 0 K, for perfectly ordered crystals, without zero-point energy, spin–orbit coupling or a Hubbard U.", "caveats": ["Spin–orbit coupling, which is left out, may narrow this gap. In our tests on 207 iodides, pooled over methods from PBE and r²SCAN to hybrids and G₀W₀, it took 0.2 eV off the gap in the median, and up to 0.5."]}, "values": {"volume_Å3_per_atom": 26.16, "density_g_per_cm3": 6.04, "formation_energy_eV_per_atom": 0.038, "band_gap_eV": 1.4, "least_direct_gap_eV": 1.4, "magnetic_order": "none"}, "structure": {"cell": {"a": 5.937}, "sites": [["Cu", "4a", 0, 0, 0], ["I", "4c", 0.25, 0.25, 0.25]], "relaxed_in": "revPBE+D3", "starting_structure": "a measured one from the Crystallography Open Database", "before_relaxation": {"space_group": "F-43m", "cell": {"a": 6.054}, "sites": [["Cu", "4a", 0, 0, 0], ["I", "4c", 0.25, 0.25, 0.25]]}}, "measured": ["Measured at an unlisted temperature: a = 6.054 Å (Hull and Keen, Physical Review B, 1994; COD 9013920). The relaxed volume is 5.7% smaller."], "notes_on_the_results": {"notes": ["Relaxed CuI: space group F-43m, 2 atoms in the primitive cell, 26.16 Å³ per atom, 6.04 g/cm³", "Neighbours: Cu has 4 I at 2.57 Å [CuI₄ tetrahedron]. I has 4 Cu at 2.57 Å.", "Formation energy: 0.038 eV per atom, from fcc Cu (space group Fm-3m) and solid I₂ (space group Cmce).", "Magnetism: no moments survive from a start with parallel spins.", "Band gap (revPBE+D3): 1.40 eV, direct, at Γ. Spin–orbit coupling, which is left out, may narrow this gap. In our tests on 207 iodides, pooled over methods from PBE and r²SCAN to hybrids and G₀W₀, it took 0.2 eV off the gap in the median, and up to 0.5."]}, "run_times": {"this_calculation": ["revPBE+D3 single point, 2 runs (2 atoms): 1 s (9×9×9 k-mesh) and 3 s (6×6×6 k-mesh, spin-polarised) on 4 vCPUs (Intel Xeon).", "revPBE+D3 relaxation (2 atoms, 6×6×6 k-mesh, 4 steps): 4 s on 4 vCPUs (Intel Xeon).", "revPBE+D3 single point with band energies, 2 runs (2 atoms, 6×6×6 k-mesh): 1 s (bands at 45 k-points) and 1 s (bands at 8 k-points) on 4 vCPUs (Intel Xeon).", "s-dftd3, D3 dispersion energies at several volumes (2 atoms): 1 s on 4 vCPUs (AMD EPYC).", "Together these used 44 vCPU-seconds."]}}